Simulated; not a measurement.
{"step": "CHNH2* → NH2* + CH*", "face": "Pt(111)", "about": "Part of a network of reactions for the thermal atomic layer deposition of Pt on itself. The slab was cut from the crystal at rev-vdW-DF2's lattice (a = 3.954 Å), and is 6.8 Å thick, with its lowest 50% of atoms held. In rev-vdW-DF2's tests of this slab with Cl, CO and an adatom, a finer k-mesh than the energies' moved an energy of adsorption by up to 0.02 eV (1.5%), a wider cell (where the site was the same) by 0.03 eV (1.7%), and more held layers by 0.04 eV (2.7%), where the percentages are of those energies' mean size.", "method": "Plane-wave PAW DFT in our DFT code. rev-vdW-DF2 made the structures and vibrations, from starts that learned potentials proposed, and r²SCAN+rVV10, optB88-vdW and RPBE are single points on those structures. optB88-vdW is close kin to rev-vdW-DF2, so their agreement shows little, and RPBE has no dispersion, so it binds large fragments too weakly. A star marks what is adsorbed. Each fragment is alone in its cell on a clean face, where a film that grows is crowded and rough. Energies are electronic, with no zero-point energy unless they say so. The slab is Pt76, with its lowest 38 atoms held, in a cell of 1.29 nm² by 22.5 Å, with a dipole correction. Its k-mesh is 2×2 shifted for structures and 3×3 shifted for energies, which are extrapolated from a Gaussian smearing of 0.2 eV. Each energy had a search for lower electronic states. rev-vdW-DF2's also tested for a magnet, and the other methods have spin only where it found one. Wavenumbers are with the slab held still, so by the reduced mass the stretch of a bond to one of its atoms is too low, by up to about half where that atom is much the lighter. Reactants and products are each at their lowest found, and apart, from runs that aren't among those timed here. Atoms count as bonded within 1.22 times the sum of their covalent radii plus 0.1 Å, and hollows of different stacking aren't told apart.", "search": "The learned potential PET-MAD began 18 scans and 40 guesses with the bonds half made, and refined the lowest, which it also tried at 24 other places. Another learned potential climbed from 32 copies of the lowest tops. DFT tried 1 of the lowest paths, and a lower one may exist. Moves between sites and conformers are taken to be faster than the step. One calculator jumped between all these structures, which is the likely cause of any warning on its trajectory's energy.", "known_errors": ["Against 15 barriers of small molecules on Ru, Rh, Ir and NiAl, derived from measurements (three are those of functionals that match molecular beams, one of them RPBE), the mean absolute error was 0.41 eV (46% of the mean size) in rev-vdW-DF2, 0.50 (55%) in r²SCAN+rVV10, 0.35 (39%) in optB88-vdW and 0.16 (18%) in RPBE. On average rev-vdW-DF2 put the 7 from the gas 0.56 eV (77%) too low, the 5 splittings on the surface 0.29 eV (31%) too low and the 3 recombinations 0.28 eV (22%) too high. In rev-vdW-DF2, 29 differences between them of over 0.2 eV (0.87 on average) were 58% off, and 86% had the right sign. So rev-vdW-DF2 missed our pass mark (0.2 eV and 25%, with differences under 50% off and 85% right in sign). RPBE met it. Trends between faces are barely tested. No measured case had a halogen, a precursor or a large ligand, or was on Mo or a silicide.", "A random 162 steps were searched again on PET-MAD alone, about three times as hard and from another seed. In rev-vdW-DF2 its top was over 0.1 eV lower (about 14% of a typical barrier) in 24, and that much higher in 11. Only 10 of the lower ones were converged saddles that lead to the products, and those were at most 0.5 eV lower.", "As a test of the program alone, VASP made r²SCAN+rVV10 single points on the same structures for 1099 steps of smaller fragments without spin. Its barriers differed from our DFT code's by a mean 0.004 eV (0.6% of their mean size), and by at most 0.03."], "outcome": "The top is a saddle that was converged on DFT's forces, with a negative curvature along its mode. DFT relaxations from its two sides gave the structures before and after it. Those could stop at 0.05 eV/Å, so either may be a shelf and no true minimum.", "top_above_the_reactants_eV": {"rev-vdW-DF2": 1.27, "r²SCAN+rVV10": 1.34, "optB88-vdW": 1.23, "RPBE": 1.21, "range": "0.13 eV, 10% of their mean size (0.11 eV without RPBE)"}, "reaction_energy_eV": {"rev-vdW-DF2": -0.07, "r²SCAN+rVV10": -0.18, "optB88-vdW": -0.05, "RPBE": -0.04, "range": "0.14 eV, of values near zero (0.13 eV without RPBE)", "signs": "agree"}, "rates": {"about": "By transition-state theory, at kT/h over the highest in free energy of the top and the two sides, with no tunnelling, diffusion or count of equivalent paths. Where two fragments meet, a constant is per site, and is to be multiplied by both coverages. The adsorbate's atoms vibrate harmonically on a rigid slab, with imaginary modes and those under 50 cm⁻¹ raised to that, which understates the entropy of what is loosely bound.", "°C": [200, 300, 400], "forward": {"rev-vdW-DF2_zero_point_change_to_the_top_eV": -0.12, "rev-vdW-DF2_prefactor_over_the_top_at_300_°C_per_s": "2.4e+13", "log10_rate_constant_per_s": {"rev-vdW-DF2": [1.0, 3.3, 4.9], "r²SCAN+rVV10": [0.3, 2.7, 4.4], "optB88-vdW": [1.4, 3.6, 5.2], "RPBE": [1.7, 3.8, 5.3], "range": [1.4, 1.1, 0.9], "range_without_RPBE": [1.1, 0.9, 0.8]}}, "backward": {"rev-vdW-DF2_zero_point_change_to_the_top_eV": -0.05, "rev-vdW-DF2_prefactor_over_the_top_at_300_°C_per_s": "2.0e+13", "log10_rate_constant_per_s": {"rev-vdW-DF2": [-0.5, 2.0, 3.7], "r²SCAN+rVV10": [-2.3, 0.5, 2.4], "optB88-vdW": [0.1, 2.5, 4.1], "RPBE": [0.4, 2.7, 4.4], "range": [2.7, 2.2, 2.0], "range_without_RPBE": [2.4, 2.0, 1.7]}}}, "in_rev-vdW-DF2": {"apart": {"CHNH2*": "C to 2 Pt; N to 1 Pt", "CH*": "C to 3 Pt", "NH2*": "N to 2 Pt"}, "along_the_path": {"before": {"eV_against_the_top_on_the_structures_mesh": -1.17, "parting_C1–N3_Å": 1.47, "bonded": "C to 2 Pt; N to 1 Pt"}, "top": {"eV_against_the_top_on_the_structures_mesh": 0.0, "parting_C1–N3_Å": 2.2, "bonded": "C to 3 Pt; N to 1 Pt"}, "after": {"eV_against_the_top_on_the_structures_mesh": -0.72, "parting_C1–N3_Å": 3.51, "bonded": "C to 3 Pt; N to 1 Pt"}}, "at_the_top": {"bonds_to_the_slab_Å": {"C1–Pt(s)": [1.96, 1.96, 2.44], "N3–Pt(s)": [2.03]}, "own_bonds_Å": {"C1–H2": 1.09, "N3–H4": 1.02, "N3–H5": 1.02}, "bader_charge_e": -0.17, "bader_charges_e": {"C1": -0.15, "H2": 0.12, "N3": -0.88, "H4": 0.37, "H5": 0.37}, "work_function_eV": {"clean": 5.95, "with_it": 5.32}, "d_band_centre_of_the_bonded_atoms_when_clean_eV": -2.18, "largest_move_of_a_slab_atom_Å": 0.12, "wavenumbers_cm-1": "448i 165 172 432 487 525 604 694 792 794 817 1440 3051 3330 3454", "structure_Å": "C1 0.00 0.00 1.35; H2 -0.14 -0.31 2.39; N3 0.84 1.92 2.02; H4 0.17 2.50 2.54; H5 1.72 1.83 2.54; Pt(s) -0.84 -1.92 0.10; Pt(s) -1.23 0.87 0.09; Pt(s) 1.47 -0.30 0.09; Pt(s) 1.10 2.56 0.11"}}, "run_times": ["a search for a fragment's poses with the learned potential PET-MAD (81 atoms): 250 s on 16 vCPUs (Intel Xeon).", "a search for a step's saddles with the learned potential PET-MAD (81 atoms): 878 s on 16 vCPUs (AMD EPYC).", "rev-vdW-DF2 search for a saddle and its ends in our DFT code, with the learned potential PET-MAD choosing the steps (81 atoms): 1,050 s on 16 vCPUs (AMD EPYC).", "rev-vdW-DF2 relaxation of a slab in our DFT code (76 atoms): 85 s on 16 vCPUs (Intel Xeon).", "rev-vdW-DF2 single point on a slab in our DFT code, with a search for lower electronic states, 3 runs (76 to 81 atoms): 46 to 595 s each on 16 vCPUs (AMD EPYC, Intel Xeon).", "r²SCAN+rVV10 single point on a slab in our DFT code, with a search for lower electronic states, 2 runs (76 to 81 atoms): 208 to 336 s each on 16 vCPUs (AMD EPYC, Intel Xeon).", "optB88-vdW single point on a slab in our DFT code, with a search for lower electronic states, 2 runs (76 to 81 atoms): 71 to 79 s each on 16 vCPUs (AMD EPYC).", "RPBE single point on a slab in our DFT code, with a search for lower electronic states, 2 runs (76 to 81 atoms): 54 to 78 s each on 16 vCPUs (AMD EPYC).", "searches for saddles and their ends with a learned potential, and not DFT (81 atoms): 18 s on one shared H100.", "rev-vdW-DF2 force constants of an adsorbate by finite differences in our DFT code (81 atoms): 1,189 s on 16 vCPUs (Intel Xeon)."]}